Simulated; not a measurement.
{"formula": "Hf4IrCu3", "space_group": "Pmmm", "property": "electric field gradients and quadrupole couplings", "method": {"name": "r²SCAN", "program": "dft", "known_error": "These runs use the DFT code's usual PAW data, as the ground state did."}, "notes": ["The gradients are for atoms at rest. Vzz is the tensor's principal value of largest size. A coupling is the size of eQVzz/h, for the isotope's tabulated quadrupole moment Q (Stone, IAEA, INDC(NDS)-0833, 2021). A site's number counts its element's sites in the structure's order.", "Spin–orbit coupling is left out, which can move the gradients at and beside Hf and Ir. In our tests it moved some heavy elements' by next to nothing, and Bi's in Bi₂Se₃ by over half.", "The gradients are those of the magnetic state, whose order, uneven filling of the orbitals or slight distortion can give a site a gradient or an asymmetry that the structure's symmetry forbids. Where it makes a site's atoms differ, the largest is given. An NQR line leaves out the hyperfine field of that order, which would split it."], "caution": "Some of these results are doubtful; see the notes after them.", "values": {"sites": {"Hf1": {"Vzz_1e21_V_per_m2": 16.8, "asymmetry": 0.64, "isotope": "177Hf", "quadrupole_coupling_size_MHz": 1367, "highest_NQR_line_MHz": 280}, "Hf2": {"Vzz_1e21_V_per_m2": 2.42, "asymmetry": 0.1, "isotope": "177Hf", "quadrupole_coupling_size_MHz": 197, "highest_NQR_line_MHz": 42.2}, "Hf3": {"Vzz_1e21_V_per_m2": 7.2, "asymmetry": 0.62, "isotope": "177Hf", "quadrupole_coupling_size_MHz": 587, "highest_NQR_line_MHz": 121}, "Ir": {"Vzz_1e21_V_per_m2": 12.1, "asymmetry": 0.15, "Vzz_axis": "along a", "isotope": "191Ir", "quadrupole_coupling_size_MHz": 239, "highest_NQR_line_MHz": 120}, "Cu1": {"Vzz_1e21_V_per_m2": -0.14, "asymmetry": 0.92, "isotope": "63Cu", "quadrupole_coupling_size_MHz": 0.74, "highest_NQR_line_MHz": 0.419}, "Cu2": {"Vzz_1e21_V_per_m2": -0.69, "asymmetry": 0.13, "isotope": "63Cu", "quadrupole_coupling_size_MHz": 3.67, "highest_NQR_line_MHz": 1.84}}}, "structure": {"cell": {"a": 3.262, "b": 4.553, "c": 9.099}, "sites": [["Hf", "1a", 0, 0, 0], ["Hf", "1c", 0, 0, 0.5], ["Hf", "2r", 0, 0.5, 0.2496], ["Ir", "1f", 0.5, 0.5, 0], ["Cu", "1h", 0.5, 0.5, 0.5], ["Cu", "2s", 0.5, 0, 0.2565]], "relaxed_in": "r²SCAN", "starting_structure": "a calculated one from the Alexandria database"}, "ground_state": {"method": "r²SCAN", "program": "dft", "energy_above_hull_meV_per_atom": 69, "magnetic_order": "antiferromagnetic", "kind_of_order_is_decided_in_this_method": false}, "notes_on_the_results": {"notes": ["By Löwdin's projections in the DFT code, Ir's d orbitals hold 7.96 electrons, and dxy + dx²−y² − (dxz + dyz)/2 − dz² is −0.03, with z along the axis of Vzz. These counts move charge from anions to cations, so they compare only between sites with like neighbours, and to about 0.03 electron. A positive imbalance makes Vzz more positive, but uneven p orbitals, which aren't counted, often outweigh it.", "The gradient at Ir is less sure than the known error says.", "At Hf1, Hf2, Hf3, Cu1 and Cu2, a coarser mesh of k-points may change the gradient by up to a quarter, or by 0.04 × 10²¹ V/m² where it is small.", "Where the asymmetry is near 1, Vzz's sign and axis say little.", "The remaining notes are on the crystal's structure and ground state.", "The magnetic order is undecided, since the lowest states are too close to rank with confidence. DFT often gives a metal weak moments that the real one lacks, so this one's may not be real."]}, "run_times": {"this_property": ["r²SCAN single point with electric field gradients (16 atoms, 720 k-points, spin-polarised): 8.6 min on 16 vCPUs (Intel Xeon).", "r²SCAN single point with electric field gradients on a coarser k-mesh as a check (16 atoms, 320 k-points, spin-polarised): 2.1 min on 16 vCPUs (Intel Xeon).", "r²SCAN single point (16 atoms, 308 k-points, spin-polarised): 3.5 min on 16 vCPUs (AMD EPYC).", "Together these used 3.8 vCPU-hours."]}}